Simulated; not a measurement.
{"formula": "Mg3HfRh4", "space_group": "P4/mmm", "property": "surface energy and work function", "of": {"face": "(1 0 1)", "terminations": ["2 Rh, with MgHf at 0.90 Å beneath it as cut", "2 Mg, with 2 Rh at 0.90 Å beneath it as cut"]}, "method": {"name": "r²SCAN on a slab", "program": "dft", "known_error": "In our r²SCAN tests, work functions were 0.2 eV too low on average and up to 0.7 (37 faces of 16 crystals), and five elements' mean surface energies within 21% of measurement; compounds' are untested."}, "notes": ["The surface stress is rough: in our test on one face of a metal, it went from 0.8 to 1.9 N/m with the mesh and the thickness.", "The slab's two sides differ, so its energy and stress are their means, and any pair of numbers is in the order of the terminations.", "The slab is bare and stoichiometric. A learned potential (PET-OMat) chose its cut and starting positions, from which r²SCAN relaxed it, with its middle held. A reconstruction may have been missed, and no other thickness was tried.", "The values leave out spin–orbit coupling."], "structure": {"cell": {"a": 4.418, "c": 6.264}, "sites": [["Mg", "1a", 0, 0, 0], ["Mg", "1b", 0, 0, 0.5], ["Mg", "1c", 0.5, 0.5, 0], ["Hf", "1d", 0.5, 0.5, 0.5], ["Rh", "4i", 0, 0.5, 0.2496]], "relaxed_in": "r²SCAN", "starting_structure": "a calculated one from the Open Quantum Materials Database", "slab": {"atoms": 24, "thickness_A": 10.8, "surface_cell": {"a": 4.42, "b": 7.67, "gamma": 90.0}}}, "values": {"mean_surface_energy_J_per_m2": 2.15, "work_function_eV": [4.21, 3.58], "mean_tensile_surface_stress_averaged_over_directions_N_per_m": 1.6, "outer_atoms_move_out_from_slab_middle_A": [{"Rh": -0.16}, {"Mg": 0.01}]}, "ground_state": {"method": "r²SCAN", "program": "dft", "energy_above_hull_meV_per_atom": 0, "magnetic_order": "none"}, "notes_on_the_results": {"notes": ["The cut breaks 29.5 Mg–Rh (2.71 Å), 17.7 Rh–Rh (3.12 to 3.14 Å), 8.9 Mg–Hf (3.12 to 3.13 Å), 8.9 Mg–Mg (3.12 to 3.13 Å) and 5.9 Hf–Rh (2.71 Å) bonds per nm², for the two new faces together.", "Another cut of this face gives 2.11 J/m², as the mean of its two sides.", "Another cut of this face gives 2.14 J/m²."]}, "run_times": {"this_property": ["The learned potential PET-OMat, first guess at the structure, which DFT may not use (8 atoms): 10 s on 4 vCPUs (Intel Xeon).", "The learned potential PET-OMat, screening and relaxations of candidate slabs, 4 runs (at most 112 atoms): from 22 s (1 face) to 2.7 min (13 faces) on 16 vCPUs, summing to 4.3 min.", "r²SCAN relaxation in a fixed cell, 5 runs (cell with vacuum): from 23 s (16 atoms, 81 k-points, 4 steps) to 2.9 min (48 atoms, 25 k-points, 6 steps) on 16 vCPUs (Intel Xeon), summing to 6.0 min.", "r²SCAN single point, 4 runs: from 22 s (8 atoms, 1,859 k-points) to 90 s (8 atoms, 1,872 k-points) on 4 vCPUs (Intel Xeon), summing to 3.5 min.", "r²SCAN single point, 5 runs: from 51 s (24 atoms, 117 k-points, cell with vacuum) to 2.4 min (48 atoms, 56 k-points, cell with vacuum) on 16 vCPUs (Intel Xeon), summing to 7.6 min.", "Together these used 5.0 vCPU-hours.", "These runs were for 5 cuts of its faces together."]}}